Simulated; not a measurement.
{"formula": "Tl4V2O7", "space_group": "P-3m1", "property": "phonon spectrum", "method": {"name": "harmonic phonons by finite displacements in r²SCAN", "program": "The DFT code for the forces and phonopy 4.13 for the interpolation, with our own scripts for the force constants and sums", "known_error": "In our tests of r²SCAN on insulators without moments, the highest optical frequency at Γ, without any longitudinal shift, was typically 1.3% from the measured one (91 crystals) and the entropy at 298 K 1.2% (62), with nine in ten within about 6 and 4%, but one soft polar mode was 30% too low."}, "notes": ["The force constants are from frozen waves at 4 distinct wavevectors, on a superlattice that is at least 11 Å across.", "The LO–TO splitting is from Born charges and ε∞ found by perturbation theory with r²SCAN.", "The optical frequencies at Γ are without the shift of the longitudinal modes.", "The sums over the modes are given whether or not the crystal survives to each temperature, and leave out anharmonicity and thermal expansion.", "An instability between the calculated wavevectors could be missed, as could a weak one to a uniform strain.", "The Debye temperature is that of a Debye spectrum with the same mean frequency, and can lie far from the usual one, which rests on the sound waves.", "The vibrations are calculated without spin–orbit coupling, which can shift them with such heavy atoms.", "The remaining notes are on the crystal's structure and ground state.", "In our tests on thirteen oxides of pentavalent V, the gap in r²SCAN was from 13% narrower than the measured one to 30% wider, and more often wider.", "With spin–orbit coupling a gap in r²SCAN is usually too narrow, so it needn't be nearer the real one than the gap without."], "caution": "Some of these results are doubtful; see the notes after them.", "values": {"has_imaginary_modes": false, "highest_frequency_cm-1": 904, "optical_frequencies_at_gamma_cm-1": [28, 28, 39, 39, 44, 48, 48, 72, 72, 73, 78, 78, 83, 110, 128, 128, 154, 154, 247, 247, 271, 317, 317, 324, 324, 342, 342, 347, 483, 747, 800, 800, 804, 804, 877, 896], "highest_longitudinal_frequency_at_gamma_cm-1": 902, "frequencies_at_zone_boundary_cm-1": {"L": [13, 28, 31, 32, 41, 43, 47, 51, 57, 61, 66, 67, 76, 83, 108, 110, 111, 125, 155, 160, 181, 236, 251, 260, 310, 320, 327, 334, 346, 349, 375, 453, 742, 799, 800, 837, 852, 876, 898], "M": [15, 28, 32, 35, 36, 40, 45, 49, 51, 63, 68, 72, 74, 100, 101, 105, 111, 132, 154, 158, 174, 247, 250, 255, 316, 316, 332, 334, 337, 349, 351, 474, 735, 797, 802, 834, 876, 879, 894], "A": [21, 21, 24, 24, 39, 39, 44, 48, 48, 57, 59, 77, 79, 79, 80, 84, 123, 123, 140, 144, 144, 257, 257, 279, 313, 313, 331, 331, 336, 336, 383, 471, 795, 795, 804, 809, 809, 878, 904]}, "dispersion_cm-1": {"(ζ, 0, 0)": {"ζ = 0": [0, 0, 0, 28, 36, 39, 39, 44, 49, 49, 72, 73, 78, 78, 83, 98, 110, 128, 128, 154, 192, 247, 247, 271, 317, 321, 324, 324, 342, 342, 347, 483, 747, 800, 800, 804, 877, 896, 900], "ζ = 1/4*": [15, 20, 25, 31, 37, 41, 44, 48, 50, 51, 71, 73, 74, 89, 95, 102, 105, 130, 144, 157, 183, 247, 250, 260, 316, 320, 330, 337, 338, 338, 347, 478, 739, 800, 801, 818, 876, 891, 895], "ζ = 1/2": [15, 28, 32, 35, 36, 40, 45, 49, 51, 63, 68, 72, 74, 100, 101, 105, 111, 132, 154, 158, 174, 247, 250, 255, 316, 316, 332, 334, 337, 349, 351, 474, 735, 797, 802, 834, 876, 879, 894]}, "(ζ, ζ, 0)": {"ζ = 0": [0, 0, 0, 28, 36, 39, 39, 44, 49, 49, 72, 73, 78, 78, 83, 98, 110, 128, 128, 154, 192, 247, 247, 271, 317, 321, 324, 324, 342, 342, 347, 483, 747, 800, 800, 804, 877, 896, 900], "ζ = 1/3": [9, 32, 32, 40, 42, 42, 47, 47, 54, 64, 64, 73, 90, 92, 92, 113, 115, 147, 147, 159, 159, 251, 253, 253, 325, 325, 333, 333, 337, 337, 344, 473, 733, 803, 803, 856, 856, 876, 893], "ζ = 1/2": [15, 28, 32, 35, 36, 40, 45, 49, 51, 63, 68, 72, 74, 100, 101, 105, 111, 132, 154, 158, 174, 247, 250, 255, 316, 316, 332, 334, 337, 349, 351, 474, 735, 797, 802, 834, 876, 879, 894]}, "(0, 0, ζ)": {"ζ = 0": [0, 0, 0, 28, 28, 39, 39, 44, 49, 49, 72, 72, 73, 78, 83, 85, 128, 128, 140, 154, 154, 247, 247, 271, 317, 317, 324, 324, 342, 342, 374, 483, 800, 800, 804, 804, 814, 877, 902], "ζ = 1/4*": [14, 14, 27, 27, 30, 39, 39, 46, 48, 48, 73, 74, 75, 75, 82, 85, 126, 126, 140, 149, 149, 252, 252, 275, 315, 315, 327, 327, 340, 340, 378, 477, 797, 797, 807, 807, 809, 878, 903], "ζ = 1/2": [21, 21, 24, 24, 39, 39, 44, 48, 48, 57, 59, 77, 79, 79, 80, 84, 123, 123, 140, 144, 144, 257, 257, 279, 313, 313, 331, 331, 336, 336, 383, 471, 795, 795, 804, 809, 809, 878, 904]}}, "density_of_states": {"bin_width_cm-1": 50, "percent_of_modes": [21, 17, 10, 6, 3, 5, 16, 2, 0, 3, 0, 0, 0, 0, 2, 2, 6, 7, 1]}, "mean_frequency_cm-1": 282, "mean_frequency_by_element_cm-1": {"Tl": 50, "V": 405, "O": 379}, "debye_temperature_of_the_mean_frequency_K": 541, "widest_gap_cm-1": 252, "branch_groups": [{"branches": 21, "range_cm-1": [0, 192], "kinetic_energy_percent": {"Tl": 57, "O": 33, "V": 11}}, {"branches": 3, "range_cm-1": [233, 279], "kinetic_energy_percent": {"O": 83, "V": 16}}, {"branches": 7, "range_cm-1": [310, 383], "kinetic_energy_percent": {"O": 88, "V": 12}}, {"branches": 1, "range_cm-1": [453, 483], "kinetic_energy_percent": {"V": 65, "O": 35}}, {"branches": 7, "range_cm-1": [735, 904], "kinetic_energy_percent": {"O": 74, "V": 26}}], "zero_point_energy_meV_per_atom": 52.4, "vibrational_free_energy_meV_per_atom": {"50 K": 51, "100 K": 44, "200 K": 22, "298 K": -10, "600 K": -144, "1000 K": -379}, "vibrational_entropy_J_per_K_mol_atoms": {"50 K": 8.2, "100 K": 16.0, "200 K": 26.9, "298 K": 34.6, "600 K": 50.0, "1000 K": 62.2}, "isochoric_heat_capacity_J_per_K_mol_atoms": {"50 K": 9.2, "100 K": 13.5, "200 K": 18.0, "298 K": 20.3, "600 K": 23.3, "1000 K": 24.3}, "isochoric_specific_heat_at_298_K_J_per_g_K": 0.256, "mean_on_site_force_constant_N_per_m": {"Tl": 44, "V": 755, "O": 209}, "rms_displacement_along_one_axis_at_298_K_Å": null, "rms_displacement_along_one_axis_at_0_K_Å": null, "rms_displacement_by_axis_at_298_K_Å": null}, "structure": {"cell": {"a": 5.955, "c": 7.734}, "sites": [["Tl", "2d", "1/3", "2/3", 0.0873], ["Tl", "2d", "1/3", "2/3", 0.5778], ["V", "2c", 0, 0, 0.2327], ["O", "1a", 0, 0, 0], ["O", "6i", 0.1556, 0.8444, 0.3014]], "relaxed_in": "r²SCAN", "starting_structure": "a measured one from the Crystallography Open Database"}, "ground_state": {"method": "r²SCAN", "program": "dft", "energy_above_hull_meV_per_atom": 0, "magnetic_order": "none"}, "notes_on_the_results": {"notes": ["No mode is imaginary at the wavevectors that were calculated. Between them the interpolation dips to 15i cm⁻¹ in a few modes, which is probably its own error. Calculated directly at K, where it gave 15i, the lowest mode is 9 cm⁻¹.", "The zone's boundary is listed only where a wave doubles the cell. The softest mode there has 99% of its kinetic energy on Tl, and moves the atoms mostly perpendicular to c. Tl moves furthest.", "The displacements are unsettled and may be far off, and the sums at 50 to 200 K are less sure than the rest, since they rest on the longest waves, which the interpolation makes too soft.", "The dispersion's lines are in the reciprocal axes of the conventional cell, and run from Γ up to the wave that doubles the primitive cell. A point with * is interpolated, which is least sure for the lowest branches, and can make a real mode imaginary. At ζ = 0 the longitudinal modes have their shift for that direction. Here the interpolation may well make the lowest modes too soft."]}, "run_times": {"this_property": ["r²SCAN single point, 2 runs (13 atoms): 12 s (144 k-points) and 14 s (108 k-points) on 4 vCPUs (AMD EPYC).", "r²SCAN single point, 52 runs: from 15 s (13 atoms, 144 k-points) to 46 s (39 atoms, 36 k-points) on 16 vCPUs (AMD EPYC), summing to 24 min.", "r²SCAN DFPT permittivity and Born charges with their ground state (13 atoms, 100 k-points, further k-points of its own for the field's response): 17 s on 16 vCPUs (AMD EPYC).", "phonopy, phonon spectrum and thermal properties from given force constants (13 atoms): 4 s on 4 vCPUs (AMD EPYC).", "phonopy, phonon density of states from given force constants (13 atoms): 3 s on 4 vCPUs (AMD EPYC).", "phonopy, phonon dispersion from given force constants (13 atoms): 2 s on 4 vCPUs (AMD EPYC).", "Together these used 6.6 vCPU-hours."]}}